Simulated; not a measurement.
{"formula": "FeRh2S4", "space_group": "Fd-3m", "property": "band gap and magnetic moments under pressure", "method": {"name": "r²SCAN, from cells of slightly less and more volume with the shape and atoms relaxed, at 0 K", "program": "dft", "known_error": "In our tests of r²SCAN on nine mostly stiff crystals without moments, the gap's dE/d ln V was on average 1.0 eV from the measured one and its dE/dP 7 meV per GPa, though a soft crystal's error per GPa can be many times that, and those tests say nothing of a magnet's slopes."}, "notes": ["The remaining notes are on the crystal's structure and ground state.", "r²SCAN's large moments can open a gap in a chalcogenide or pnictide of Fe, Co or Ni that is really a metal, as FeSe is, though a real gap may also be over twice as wide.", "r²SCAN can choose the wrong magnetic order, or give one to a crystal that really has none."], "caution": "Some of these results are doubtful; see the notes after them.", "values": {"gap_slope_with_pressure_meV_per_GPa": null, "gap_slope_with_log_volume_eV": null, "least_direct_gap_slope_with_log_volume_eV": null, "log_moment_slope_with_log_volume": 0.51, "hydrostatic_bulk_modulus_GPa": 105}, "structure": {"origin_choice": 2, "cell": {"a": 9.891}, "sites": [["Fe", "8a", 0.125, 0.125, 0.125], ["Rh", "16d", 0.5, 0.5, 0.5], ["S", "32e", 0.2602, 0.2602, 0.2602]], "relaxed_in": "r²SCAN", "starting_structure": "a calculated one from the Materials Project"}, "ground_state": {"method": "r²SCAN", "program": "dft", "energy_above_hull_meV_per_atom": 0, "band_gap_eV": 0.27, "magnetic_order": "antiferromagnetic", "kind_of_order_is_decided_in_this_method": false}, "notes_on_the_results": {"notes": ["With 1% less and more volume (steps of 0.01 in ln V), and the shape and atoms relaxed, in the same magnetic order, the pressure changes by +1.07 and −1.03 GPa, which is a bulk modulus of 105 GPa.", "The r²SCAN gap changes by −21 meV when squeezed and by +15 meV when stretched. Those make no single slope. The squeezed side alone gives a dE/d ln V of 2.13 eV and the stretched side 1.54, and neither counts as a result.", "The least direct gap changes by −16 meV when squeezed and by +11 meV when stretched. Those make no single slope. The squeezed side alone gives a dE/d ln V of 1.57 eV and the stretched side 1.06, and neither counts as a result.", "The integral of the spin density's size, which is 0.52 μB per atom, changes by −0.52% when squeezed and by +0.49% when stretched, so d ln m/d ln V is 0.51.", "Its elastic constants didn't settle whether the structure is mechanically stable, and these results are for it with its symmetry kept.", "The remaining notes are on the crystal's structure and ground state.", "Learned potentials relaxed some other structures of this formula and put them higher, and DFT didn't calculate them, so one may still be lower.", "The magnetic order is undecided, since the states that were compared may fill their orbitals differently.", "A distortion to a lower symmetry strains the crystal by up to 0.4% and shifts atoms by up to 0.01 Å, which is averaged out in the structure that is given."]}, "run_times": {"this_property": ["r²SCAN relaxation in a fixed cell, 5 runs (14 atoms, 192 k-points, spin-polarised): from 16 s (1 step) to 95 s (3 steps) on 16 vCPUs (AMD EPYC), summing to 3.0 min.", "r²SCAN single point with band energies, 3 runs (14 atoms, 192 k-points, bands at 61 k-points, spin-polarised): 20 to 33 s each on 16 vCPUs (AMD EPYC), summing to 74 s.", "Together these used 68 vCPU-minutes."]}}